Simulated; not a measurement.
{"formula": "Mg2ZnO3", "space_group": "Cmc2_1", "property": "point defect", "of": {"defect": "Cl on O's site", "site": ["O", "4a", 0, 0.3329, 0.8865]}, "method": {"name": "r²SCAN supercell at one k-point, searched from several starting structures in PBEsol, corrected for its size, and set against HSE06's band edges", "program": "VASP 6.6.1, with our DFT code for the band edges and the permittivity, and pydefect 0.10.1 for the correction"}, "notes": ["Charges from +1 to −1 were calculated, in a supercell of 72 atoms whose images lie 9.8 Å apart. There, at one mean-value k-point, away from Γ, VASP relaxed eleven defect structures with PBEsol, and then, with r²SCAN, the best at each charge that the defect held. A relaxation stops, often at its first step in the second functional, once it is predicted to gain under 4 meV more in the first or 8 meV in the second, and that gain is counted. One that runs out of steps may have up to 50 meV left. The size correction (after Kumagai and Oba) uses a static permittivity of 6.1 to 7.3 by axis. Of two sites it is on the one that is lowest at a charge of +1, by 0.08 eV in PBEsol. Its other charges were started only there, and on another site its levels may differ.", "The remaining notes are on the crystal's structure and ground state.", "The gap in r²SCAN is typically 20 to 30% too narrow, by our tests."], "caution": "Some of these results are doubtful; see the notes after them.", "structure": {"cell": {"a": 9.781, "b": 5.645, "c": 5.131}, "sites": [["Mg", "8b", 0.1663, 0.168, 0], ["Zn", "4a", 0, 0.3324, 0.4979], ["O", "4a", 0, 0.3329, 0.8865], ["O", "8b", 0.1677, 0.1648, 0.3856]], "relaxed_in": "r²SCAN", "starting_structure": "a calculated one from the Alexandria database"}, "values": {"host_band_gap_eV": 4.3, "stable_charges": [1, 0], "transition_levels": [{"charges": "+1/0", "above_valence_band_eV": 4.19, "below_conduction_band_eV": 0.11, "kind": "shallow donor"}], "formation_energy_with_fermi_level_at_valence_band_top_eV": {"+1": -1.76, "0": 2.42}, "formation_energy_with_fermi_level_in_mid_gap_eV": 0.39, "growth_for_these_energies": {"favours_the_defect": "most", "chemical_potentials_from_elements_at_0_K_eV": {"Cl": -2.07, "O": -3.27}, "in_equilibrium_with": ["the phases into which the crystal would decompose, in its place", "elemental Zn", "solid ZnO from the Materials Project", "solid ZnCl₂ from the Materials Project"]}}, "ground_state": {"method": "r²SCAN", "program": "our DFT code", "energy_above_hull_meV_per_atom": 72, "magnetic_order": "none"}, "notes_on_the_results": {"notes": ["Aligned by the mean electrostatic potential, HSE06's valence-band top lies 0.87 eV below r²SCAN's, and its conduction-band bottom 0.26 eV above r²SCAN's, whose gap is 3.17 eV with the supercell's settings. Unless it is said below, a deep level stays put while those edges move, so its depth changes by that edge's shift.", "The level (+1/0) is shallow: no deeper state of its electron was found by a search that began in PBEsol, and a hydrogen-like model with a calculated band mass of 0.34 free-electron masses binds it by roughly 0.11 eV.", "At a charge of +1, it has 2 Mg at 2.35 Å and 2 Zn at 2.36 to 2.41 Å, where O had 2 Mg at 1.96 Å and 2 Zn at 1.98 Å.", "These energies put the crystal 72 meV per atom above its competing phases of other formulas, so it is taken as level with them, which narrows the chemical potentials' range or fixes them.", "At a charge of −1 the extra electrons spread widely from each of the search's usual starting structures that settled in PBEsol, whose conduction band lies too low. So four distorted starting structures were relaxed again at a k-point where that band lies 0.94 eV higher. None gave a settled structure with those electrons localised in the gap. A DX centre isn't ruled out.", "Cl₂ and O₂ are taken as no richer than at 1000 K and 1 bar, and all else is at 0 K. With the Fermi level less than 1.76 eV above the valence-band top its energy is below zero, so it would form until it had pushed the Fermi level back. No growth is in equilibrium with so unstable a crystal. Its own atoms' chemical potentials are on average 0.07 eV higher than those that are used, and one element's may be many times that, which would shift the formation energies, but not the levels. The supercell's shape and volume were held, and the strain around this Cl reaches its images, so the formation energies may be too high or too low.", "Only the nearest neighbours are listed, so longer bonds may be left out. HSE06 often makes so wide a gap too narrow, by a few tenths of an eV or, in the widest, by over 2 eV, so levels may lie further from one edge or both than is given, and one just inside the true gap may be missed. The edges' error also passes into the formation energies of charged states, and of those with a shallow or localised carrier.", "The remaining notes are on the crystal's structure and ground state.", "Another structure of this formula, one from the Materials Project in space group P-3m1, lies 38 meV per atom below the crystal."], "on_the_method": {"known_error": "Twenty donors' levels were 0.15 eV from measured ones on average, but the seven deeper than 0.1 eV were 0.4 off and the worst 1.4; formation energies were 0.5 eV off for Schottky and Frenkel pairs, nearly all in halides, and a like calculation of neutral oxygen vacancies was 0.8 eV off."}}, "run_times": {"this_property": ["Our DFT code, r²SCAN single point (12 atoms, 72 k-points): 8 s on 4 vCPUs (AMD EPYC).", "Our DFT code, HSE06 single point (12 atoms, 36 k-points): 18 s on 16 vCPUs (AMD EPYC).", "Our DFT code, r²SCAN single point with band energies (12 atoms, 150 k-points, bands at 4 k-points): 12 s on 4 vCPUs (AMD EPYC).", "Our DFT code, r²SCAN DFPT Γ-point phonons, permittivity and Born charges with their ground state (12 atoms, 72 k-points, further k-points of its own for the field's response): 24 s on 16 vCPUs (AMD EPYC).", "pydefect, finite-size charge corrections, 10 runs: 2 s each on 4 vCPUs (AMD EPYC), summing to 20 s.", "Its runs, timed or not, include those on the perfect crystal, and any on an element, but not those behind its hull of competing phases."]}}